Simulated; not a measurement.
{"formula": "Na3N", "space_group": "P6/mmm", "property": "relaxed structure and formation energy", "method": {"name": "r²SCAN", "program": "dft", "known_error": "On compounds other than oxides and halides in our tests, it missed measured formation enthalpies by 0.06 eV per atom and volumes by 1.6% on average. Its competing phases and elements may have used any of our builds. Put on one zero, their energies agreed within 0.13 meV per atom in nine of ten, but about one magnetic run in fifty ended in another state."}, "notes": ["A learned potential took the relaxation's first steps, and DFT finished it. No distortion of lower symmetry was looked for, except any that an order of spins or orbitals brings, so the crystal may be unstable against one.", "The hull is built from a list of measured and predicted phases of these elements, in the same method. Most of those were relaxed by a learned potential and then loosely by DFT, which in a few left the potential's cell as it was.", "A label such as Na1 counts that element's sites, in the structure's order.", "The formation energy is relative to bcc Na and N₂ molecules.", "A real form can lie above another if it is made at high pressure or temperature. DFT can also misrank two forms, as r²SCAN puts rutile above anatase, and hcp Co above bcc."], "caution": "Some of these results are doubtful; see the notes after them.", "structure": {"cell": {"a": 4.407, "c": 4.726}, "sites": [["Na", "1a", 0, 0, 0], ["Na", "2d", "1/3", "2/3", 0.5], ["N", "1b", 0, 0, 0.5]], "relaxed_in": "r²SCAN", "before_relaxation": {"source": "a calculated one from the Materials Project", "space_group": "P6/mmm", "cell": {"a": 4.485, "c": 4.759}, "sites": [["Na", "1a", 0, 0, 0], ["Na", "2d", "1/3", "2/3", 0.5], ["N", "1b", 0, 0, 0.5]]}}, "values": {"formation_energy_eV_per_atom": 0.208, "energy_above_hull_meV_per_atom": 262, "cohesive_energy_eV_per_atom": 1.8, "band_gap_eV": 0.0, "states_at_fermi_level_per_eV_per_atom": 0.05, "unenhanced_sommerfeld_coefficient_mJ_per_K2_per_mol_of_atoms": 0.12, "density_g_per_cm3": 1.73, "volume_Å3_per_atom": 19.87, "magnetic_order": "none", "dimensions_of_bonding": 3, "is_polar": false, "nearest_neighbours_Å": {"Na–N": 2.36, "Na–Na": 2.54}, "neighbours": {"Na1": "2 N at 2.36 Å (180° apart)", "Na2": "3 Na at 2.54 Å and 3 N at 2.54 Å", "N": "8 Na (2 at 2.36 and 6 at 2.54 Å) [NNa₈ hexagonal bipyramid]"}, "lowest_mixture_of_other_formulas": [{"formula": "Na", "share_of_atoms": 0.625}, {"formula": "NaN2", "space_group": "P4/mmm", "share_of_atoms": 0.375, "formation_energy_eV_per_atom": -0.142, "structure_is_from": "OQMD"}], "energy_above_that_mixture_meV_per_atom": 262}, "measured": ["Measured on Na3N (Pm-3m): volume 26.37 Å³/atom (293 K, diffraction)."], "notes_on_the_results": {"notes": ["The states at the Fermi level are averaged over about 0.1 eV. Its bands overlap so little that this average may be what gives it most of them, so they and the Sommerfeld coefficient are only rough.", "Through its 2 N, Na1 shares corners with 14 Na (Na–N–Na 90 to 180°). Through its 3 N, Na2 shares edges with 3 Na, and corners with 15 Na (Na–N–Na 90 to 180°).", "Another structure of this formula, a measured one (COD 4308277) in space group Pm-3m, lies 14 meV per atom below the crystal. That structure has a formation energy of 0.195 eV per atom and 26.0 Å³ per atom, and is listed with 4 atoms in its primitive cell. On its own mesh of k-points, that structure's gap is zero in r²SCAN.", "The relaxed crystal is itself among the listed phases, one from the Materials Project, and the Materials Project or the COD lists a sample in its space group.", "No moments survive from a start with parallel spins.", "It has no gap, as the valence and conduction bands overlap, by at least 0.07 eV.", "Its bands, in r²SCAN, touch or overlap only slightly, and that functional can close a real gap."]}, "run_times": {"relaxation_and_ground_state": ["r²SCAN single point, 3 runs (4 atoms): from 7 s (5×5×5 k-mesh, spin-polarised) to 9 s (8×8×8 k-mesh, spin-polarised, light settings) on 4 vCPUs (Intel Xeon), summing to 24 s.", "r²SCAN relaxation (4 atoms, 648 k-points, 4 steps): 9 s on 4 vCPUs (Intel Xeon).", "r²SCAN relaxation (4 atoms, 3,150 k-points, 5 steps): 11 s on 16 vCPUs (Intel Xeon).", "r²SCAN single point with band energies, 3 runs (4 atoms, 9×9×9 k-mesh): from 7 s (bands at 12 k-points) to 17 s (bands at 693 k-points) on 4 vCPUs (Intel Xeon), summing to 34 s.", "Together these used 7.4 vCPU-minutes."]}}